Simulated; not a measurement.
{"formula": "Sc3Zr2Co2", "space_group": "C2/m", "property": "relaxed structure and formation energy", "method": {"name": "r²SCAN", "program": "dft", "known_error": "On magnetic metals in our tests, it missed measured formation enthalpies by 0.08 eV per atom and volumes by 2% on average. Its competing phases and elements may have used any of our builds. Put on one zero, their energies agreed within 0.13 meV per atom in nine of ten, but about one magnetic run in fifty ended in another state."}, "notes": ["A learned potential took the relaxation's first steps, and DFT finished it. No distortion of lower symmetry was looked for, except any that an order of spins or orbitals brings, so the crystal may be unstable against one.", "The hull is built from a list of measured and predicted phases of these elements, in the same method. Most of those were relaxed by a learned potential and then loosely by DFT, which in a few left the potential's cell as it was.", "In our tests the cohesive energies of 22 transition metals missed by 0.4 eV per atom on average, and a compound carries its elements' errors in proportion.", "The states at the Fermi level are averaged over about 0.1 eV.", "A label such as Sc1 counts that element's sites, in the structure's order.", "The formation energy is relative to hcp Sc (ferromagnetic in r²SCAN, unlike the real metal; the moments lower that metal by about 40 meV per Sc atom), ω-Zr (lower in r²SCAN than its usual form) and ferromagnetic fcc Co (lower in r²SCAN than its usual form).", "Our list of phases has no other structure of this formula, so none was compared.", "r²SCAN puts the magnetic metals Cr, Fe and Co too low in energy beside many of their compounds, so one that has been made can seem unstable, most of all where that element is among its competing phases. In our tests, the formation energies of CoSb, Co₂P, Zr₂Co, HfCo₂, FeGe, FeSi and Cr₃Si lay about 0.1 to 0.2 eV per atom above measured ones, but those of Pt's alloys with Cr or Fe (CrPt₃, FePt, FePt₃ and Fe₃Pt) lay about as far below.", "r²SCAN can give a metal moments that are too large, or that the real one lacks, and can choose the wrong order."], "structure": {"cell": {"a": 11.129, "b": 3.246, "c": 8.389, "beta": 115.19}, "sites": [["Sc", "2a", 0, 0, 0], ["Sc", "4i", 0.1167, 0, 0.433], ["Zr", "4i", 0.3347, 0, 0.1846], ["Co", "4i", 0.3195, 0, 0.7648]], "relaxed_in": "r²SCAN", "before_relaxation": {"source": "a calculated one from the Alexandria database", "space_group": "C2/m", "cell": {"a": 11.075, "b": 3.279, "c": 8.297, "beta": 115.09}, "sites": [["Sc", "2a", 0, 0, 0], ["Sc", "4i", 0.1164, 0, 0.4324], ["Zr", "4i", 0.3351, 0, 0.184], ["Co", "4i", 0.3201, 0, 0.7667]]}}, "values": {"formation_energy_eV_per_atom": -0.139, "energy_above_hull_meV_per_atom": 61, "cohesive_energy_eV_per_atom": 4.84, "band_gap_eV": 0.0, "states_at_fermi_level_per_eV_per_atom": 0.78, "unenhanced_sommerfeld_coefficient_mJ_per_K2_per_mol_of_atoms": 1.84, "density_g_per_cm3": 5.27, "volume_Å3_per_atom": 19.59, "magnetic_order": "antiferromagnetic", "kind_of_order_is_decided_in_this_method": true, "net_moment_μB_per_formula_unit": 0.0, "dimensions_of_bonding": 3, "is_polar": false, "nearest_neighbours_Å": {"Zr–Co": 2.53, "Sc–Co": 2.63}, "neighbours": {"Sc1": "4 Co at 2.68 Å, 4 Sc (2 at 3.25 and 2 at 3.30 Å) and 6 Zr (4 at 3.29 and 2 at 3.37 Å)", "Sc2": "3 Co (2 at 2.63 and 1 at 2.74 Å), 6 Sc at 3.14 to 3.30 Å and 4 Zr (2 at 3.36 and 2 at 3.43 Å)", "Zr": "2 Co at 2.53 Å (80° apart), 4 Zr (2 at 3.25 and 2 at 3.29 Å) and 7 Sc at 3.29 to 3.43 Å", "Co": "2 Zr at 2.53 Å and 5 Sc (2 at 2.63, 2 at 2.68 and 1 at 2.74 Å)"}, "shortest_distances_of_other_pairs_Å": {"Co–Co": 3.25}, "lowest_mixture_of_other_formulas": [{"formula": "ScZrCo2", "space_group": "Fm-3m", "share_of_atoms": 0.571, "formation_energy_eV_per_atom": -0.344, "structure_is_from": "the Materials Project"}, {"formula": "Sc", "share_of_atoms": 0.268}, {"formula": "ScZr8", "space_group": "P6/mmm", "share_of_atoms": 0.161, "formation_energy_eV_per_atom": -0.02, "structure_is_by_analogy": true}], "energy_above_that_mixture_meV_per_atom": 61}, "notes_on_the_results": {"notes": ["The relaxed crystal is itself among the listed phases, one from Alexandria."]}, "run_times": {"relaxation_and_ground_state": ["The learned potential PET-OMat, first guess at the structure, which DFT may not use (7 atoms): 8 s on 4 vCPUs (AMD EPYC).", "r²SCAN single point, 6 runs (7 atoms): from 15 s (288 k-points, light settings) to 67 s (288 k-points, spin-polarised, light settings) on 4 vCPUs (AMD EPYC), summing to 3.3 min.", "r²SCAN single point, 10 runs (spin-polarised): from 12 s (14 atoms, 144 k-points, light settings) to 45 s (14 atoms, 405 k-points) on 16 vCPUs (AMD EPYC), summing to 3.9 min.", "r²SCAN relaxation, 2 runs (spin-polarised, 6 steps): 35 s (7 atoms, 288 k-points) and 86 s (14 atoms, 405 k-points) on 16 vCPUs (AMD EPYC).", "r²SCAN single point, 6 runs (spin-polarised, light settings): from 2.4 min (14 atoms, 144 k-points) to 5.7 min (28 atoms, 72 k-points) on 16 vCPUs (AMD EPYC), summing to 22 min.", "r²SCAN single point with band energies (14 atoms, 405 k-points, bands at 261 k-points, spin-polarised): 77 s on 16 vCPUs (AMD EPYC).", "Together these used 7.9 vCPU-hours."]}}